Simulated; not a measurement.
{"formula": "Ca2HfO4", "space_group": "Pbam", "property": "large polarons", "method": {"name": "r²SCAN, by Fröhlich's model and Feynman's solution of it, from the band masses, the Born charges and the vibrations at Γ", "program": "dft", "known_error": "In our tests on six simple semiconductors and halides, the electrons' coupling lay within 20% of the value that follows from measurements in five (listed by Devreese, arXiv:cond-mat/0004497) and was half of it in CuCl (whose measured phonon we took from memory), and holes, edges of d or f bands and compounds of Pb, Bi or Po weren't tested."}, "notes": ["Spin–orbit coupling is left out. Where an edge is made of the levels of Hf, other than s levels, it can change that carrier's mass severalfold, and the other values change with the mass.", "Masses are in electron masses, at the polar phonons' energy from each band edge, and α is the Fröhlich coupling. The model leaves out short-range forces, which can trap a carrier whatever its α.", "The remaining notes are on the crystal's structure and ground state.", "The gap in r²SCAN is typically 20 to 30% too narrow, by our tests."], "caution": "The crystal's structure or ground state is in some doubt; see the notes after the results.", "values": {"electron_frohlich_coupling": 2.54, "electron_polaron_binding_meV": 182, "electron_polaron_mass_m_e": 1.2, "hole_frohlich_coupling": 5.07, "hole_polaron_binding_meV": 380, "hole_polaron_mass_m_e": null, "mean_longitudinal_polar_phonon_meV": 69}, "structure": {"cell": {"a": 5.709, "b": 9.847, "c": 3.263}, "sites": [["Ca", "4g", 0.0669, 0.3195, 0], ["Hf", "2b", 0, 0, 0.5], ["O", "4g", 0.2278, 0.0445, 0], ["O", "4h", 0.138, 0.8066, 0.5]], "relaxed_in": "r²SCAN", "starting_structure": "a calculated one from the Materials Project"}, "ground_state": {"method": "r²SCAN", "program": "dft", "energy_above_hull_meV_per_atom": 3, "magnetic_order": "none"}, "notes_on_the_results": {"notes": ["ε∞ is 3.74 and ε₀ is 17.2, and 1/ε∞ − 1/ε₀, as a mean over directions, is 0.208. The longitudinal polar modes that screen most lie between 57 and 79 meV.", "Electrons, at Γ: the conductivity mass is 0.72, and α uses ⟨√m⟩² = 0.73. Summed over the polar modes, α is 2.54, and with a mean phonon of 69 meV the length √(ħ/2mω) is 8.7 Å. The polaron is bound by 182 meV, and its mass is 1.2.", "Holes, at Γ: the conductivity mass is 3.1, and α uses ⟨√m⟩² = 3.0. Summed over the polar modes, α is 5.07, and with a mean phonon of 69 meV the length √(ħ/2mω) is 4.3 Å. The polaron is bound by 380 meV, and its mass is 18. With the band's anisotropy, the coupling adds to the polaron's mass, to first order, as α = 6.38 would in a round band. By direction and band, the masses run from about 0.86 to 9.5 or more, so one mass stands for them only roughly. The polaron's mass counts as no value, since at so strong a coupling it rises steeply with any error in α, and the carrier may trap itself. The conductivity mass and the polaron's mass are unsure, since they depend on how the band is interpolated and averaged between the calculated directions.", "Each band within 0.12 eV of an edge is calculated out to 0.4 Å⁻¹ from it, and interpolated smoothly between the calculated directions. The conductivity mass is from the carriers' mean squared speed in those bands, by Boltzmann's weights. Their kT is set to two fifths of the phonons' energy, so that a parabolic band's current would be carried at that energy.", "For the coupling and the range of masses, a band is taken as a parabola in each direction, which understates α and the polaron's mass where it flattens further out. Where it doesn't reach the phonons' energy, the parabola is fitted where it comes nearest to that, and is rough. In the coupling, a split-off band counts by its Boltzmann factor at 300 K, or is left out if it's over 0.04 eV away and flat in some direction. A polaron's mass is the conductivity mass times the factor that Feynman's whole solution gives for the ellipsoid that best fits its band.", "The remaining notes are on the crystal's structure and ground state.", "Learned potentials relaxed some other structures of this formula and put them higher, and DFT didn't calculate them, so one may still be lower."]}, "run_times": {"this_property": ["r²SCAN DFPT Γ-point phonons, permittivity and Born charges with their ground state (14 atoms, 60 k-points, 240-point k-mesh for the field's response in a reduced basis): 4.7 min on 16 vCPUs (AMD EPYC).", "r²SCAN single point with band energies (14 atoms, 60 k-points, bands at 56 k-points): 8 s on 4 vCPUs (AMD EPYC).", "Together these used 76 vCPU-minutes."]}}